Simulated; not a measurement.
{"formula": "Zr3MnPd12", "space_group": "P4/mmm", "property": "Bader charges", "method": {"name": "r²SCAN, with Bader's analysis of the density", "program": "our DFT code", "known_error": "In our tests on over 100 crystals, our DFT code's and VASP's mean charges of an element differed by 0.01 e in the median, and by about 0.3 e at most, in perchlorates, where our DFT code's match a calculation with all the electrons."}, "notes": ["Sites are numbered by element in the order of the structure's list, and are given only where an element's atoms differ by 0.05 e or more.", "A Bader charge is not an oxidation state: in a salt it's usually smaller, and in an alloy it also counts how the atoms share the space.", "Our own script averages the atoms' charges, and gives any maximum of the density on a bond between two like atoms of a non-metal or metalloid to those atoms.", "Electrons between the atoms, as in an electride, count as an atom's unless the density has a maximum there.", "The remaining notes are on the crystal's structure and ground state.", "r²SCAN can give a metal moments that are too large, or that the real one lacks, and can choose the wrong order."], "caution": "The crystal's structure or ground state is in some doubt; see the notes after the results.", "structure": {"cell": {"a": 3.981, "c": 15.883}, "sites": [["Zr", "1a", 0, 0, 0], ["Zr", "2g", 0, 0, 0.2569], ["Mn", "1b", 0, 0, 0.5], ["Pd", "1c", 0.5, 0.5, 0], ["Pd", "1d", 0.5, 0.5, 0.5], ["Pd", "2h", 0.5, 0.5, 0.2505], ["Pd", "4i", 0, 0.5, 0.1253], ["Pd", "4i", 0, 0.5, 0.3766]], "relaxed_in": "r²SCAN", "starting_structure": "a calculated one from the Alexandria database"}, "values": {"mean_charges_e": {"Zr": 1.81, "Mn": 0.93, "Pd": -0.53}, "charges_of_unlike_sites_e": {"Pd1": -0.59, "Pd2": -0.38, "Pd3": -0.57, "Pd4": -0.57, "Pd5": -0.49}, "mean_basin_volumes_Å3": {"Zr": 12.4, "Mn": 11.4, "Pd": 16.9}}, "ground_state": {"method": "r²SCAN", "program": "our DFT code", "energy_above_hull_meV_per_atom": 0, "magnetic_order": "antiferromagnetic", "kind_of_order_is_decided_in_this_method": false}, "notes_on_the_results": {"notes": ["The remaining notes are on the crystal's structure and ground state.", "The magnetic order is undecided, since the lowest states are too close to rank with confidence."]}, "run_times": {"this_property": ["Our DFT code, r²SCAN single point with Bader charges (32 atoms, 576 k-points, spin-polarised): 3.9 min on 16 vCPUs (Intel Xeon)."]}}